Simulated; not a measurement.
{"formula": "Zr2TiInN", "space_group": "P4/mmm", "property": "surface energy and work function", "of": {"face": "(1 1 0)", "terminations": ["TiInN, with 2 Zr at 1.62 Å beneath it as cut", "2 Zr, with TiInN at 1.62 Å beneath it as cut"]}, "method": {"name": "r²SCAN on a slab", "program": "dft", "known_error": "In our r²SCAN tests on four faces of Fe and Ni, work functions were 0.25 to 1.0 eV too low, and Fe's mean surface energy matched measurement; other magnets' are untested."}, "notes": ["The slab was started in the crystal's magnetic order, and no other was tried at the face.", "The surface stress is rough: in our test on one face of a metal, it went from 0.8 to 1.9 N/m with the mesh and the thickness.", "The moments are sizes, for each element's outermost atoms, however deep those lie. Each is within a sphere whose radius is about 0.4 of its atom's shortest bond, so a change in that bond at the face changes the value by that alone.", "The slab's two sides differ, so its energy and stress are their means, and any pair of numbers is in the order of the terminations.", "The slab is bare and stoichiometric. A learned potential (PET-OMat) chose its cut and starting positions, from which r²SCAN relaxed it, with its middle held. A reconstruction may have been missed, and no other thickness was tried.", "The remaining notes are on the crystal's structure and ground state.", "r²SCAN can give a metal moments that are too large, or that the real one lacks, and can choose the wrong order."], "caution": "Some of these results are doubtful; see the notes after them.", "structure": {"cell": {"a": 4.586, "c": 4.084}, "sites": [["Zr", "2e", 0, 0.5, 0.5], ["Ti", "1a", 0, 0, 0], ["In", "1c", 0.5, 0.5, 0], ["N", "1b", 0, 0, 0.5]], "relaxed_in": "r²SCAN", "starting_structure": "a calculated one from the Alexandria database", "slab": {"atoms": 40, "thickness_A": 13.0, "surface_cell": {"a": 6.49, "b": 8.17, "gamma": 90.0}}}, "values": {"mean_surface_energy_J_per_m2": 1.98, "work_function_eV": [3.6, 3.38], "mean_tensile_surface_stress_averaged_over_directions_N_per_m": 2.0, "outer_atoms_move_out_from_slab_middle_A": [{"Ti": 0.11, "N": -0.15, "In": -0.04}, {"Zr": -0.04}], "moment_within_spheres_of_topmost_atoms_μB": [{"Ti": 0.66}, {"Ti": 0.49}], "their_moment_within_spheres_in_the_crystal_μB": [{"Ti": 0.48}, {"Ti": 0.48}]}, "ground_state": {"method": "r²SCAN", "program": "dft", "energy_above_hull_meV_per_atom": 37, "magnetic_order": "antiferromagnetic"}, "notes_on_the_results": {"notes": ["Those differ slightly, which adds to the error of any difference between the runs, and can by itself fail a check.", "The cut breaks 15.1 Zr–In (3.07 Å), 15.1 Zr–Ti (3.07 Å), 7.6 Ti–In (3.24 Å), 7.6 Zr–N (2.29 Å) and 7.6 Zr–Zr (3.24 Å) bonds per nm², for the two new faces together.", "Another cut of this face gives 2.1 J/m²."]}, "run_times": {"this_property": ["The learned potential PET-OMat, first guess at the structure, which DFT may not use (10 atoms): 9 s on 4 vCPUs (AMD EPYC).", "The learned potential PET-OMat, screening and relaxations of candidate slabs, 3 runs (at most 96 atoms): from 35 s (1 face) to 3.5 min (12 faces) on 16 vCPUs, summing to 4.7 min.", "r²SCAN relaxation in a fixed cell (30 atoms, 40 k-points, spin-polarised, cell with vacuum, 4 steps): 6.4 min on 16 vCPUs (Intel Xeon).", "r²SCAN single point, 7 runs (spin-polarised): from 36 s (10 atoms, 1,152 k-points) to 4.0 min (40 atoms, 63 k-points, cell with vacuum) on 16 vCPUs (Intel Xeon), summing to 13 min.", "r²SCAN relaxation in a fixed cell, 3 runs (spin-polarised, cell with vacuum): from 63 s (20 atoms, 64 k-points, 5 steps) to 4.8 min (40 atoms, 30 k-points, 6 steps) on 16 vCPUs (Intel Xeon), summing to 9.4 min.", "Together these used 8.9 vCPU-hours.", "These runs were for 4 cuts of its faces together."]}}